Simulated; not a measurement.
{"formula": "LuBiO4", "space_group": "P2/c", "property": "elastic stiffness", "method": {"name": "r²SCAN, from the stresses under strains of about 1% with the atoms relaxed, at 0 K", "program": "dft", "known_error": "In our tests of r²SCAN on semiconductors and insulators without moments, the bulk modulus was typically 6% from the measured one (167 crystals), and the shear modulus 4%, mostly too high (57)."}, "notes": ["The constants are the independent ones, in Voigt's notation, with x along a and y in the plane of a and b.", "The first three moduli are a polycrystal's, as Hill's means of Reuss's and Voigt's bounds, and they give the sound speeds and the Debye temperature. The hydrostatic bulk modulus is a single crystal's, in the limit of zero pressure. The minimum conductivity is Cahill's estimate of what vibrations alone would carry in the same solid fully disordered, at high temperature, and isn't the crystal's.", "An elastically stable crystal can still have unstable vibrations.", "The values leave out spin–orbit coupling."], "caution": "Some of these results are doubtful; see the notes after them.", "values": {"bulk_modulus_GPa": 148, "shear_modulus_GPa": 32.1, "young_modulus_GPa": 89.7, "poisson_ratio": 0.4, "elastically_stable": true, "elastic_constants_GPa": {"C11": 326, "C12": 94.2, "C13": 103, "C22": 244, "C23": 94.3, "C33": 257, "C44": 34.7, "C55": 7.1, "C66": 22.8, "C15": 18.6, "C25": 15.4, "C35": -5.8, "C46": -3.8}, "density_g_per_cm3": 9.82, "hydrostatic_bulk_modulus_GPa": 139, "bulk_modulus_bounds_GPa": [139, 157], "shear_modulus_bounds_GPa": [15.5, 48.7], "universal_anisotropy_index": 11, "bulk_over_shear_modulus": 4.61, "young_moduli_along_x_y_z_GPa": [222, 165, 167], "linear_compressibilities_along_x_y_z_per_TPa": [2.33, 3.43, 1.42], "longitudinal_sound_speed_km_per_s": 4.41, "transverse_sound_speed_km_per_s": 1.81, "mean_sound_speed_km_per_s": 2.05, "debye_temperature_K": 262, "minimum_lattice_thermal_conductivity_W_per_m_K": 0.82}, "structure": {"cell": {"a": 5.184, "b": 5.415, "c": 5.404, "beta": 92.38}, "sites": [["Lu", "2e", 0, 0.2413, 0.25], ["Bi", "2f", 0.5, 0.7318, 0.25], ["O", "4g", 0.2424, 0.0502, 0.5575], ["O", "4g", 0.2463, 0.4542, -0.0341]], "relaxed_in": "r²SCAN", "starting_structure": "a calculated one, made by putting other elements into a structure from the Materials Project or the Crystallography Open Database and relaxing it with the learned potential PET-OMat"}, "ground_state": {"method": "r²SCAN", "program": "dft", "energy_above_hull_meV_per_atom": 0, "magnetic_order": "none"}, "notes_on_the_results": {"notes": ["The crystal is so anisotropic that its polycrystal's shear modulus, and what follows from that, is only a rough guide.", "The remaining notes are on the crystal's structure and ground state.", "At its size, the gap in r²SCAN is typically 20 to 40% too narrow, by our tests, and can be under half the real one."]}, "run_times": {"this_property": ["r²SCAN relaxation in a fixed cell for the elastic constants, 5 runs (12 atoms, 360 k-points): from 26 s (4 steps) to 2.1 min (5 steps) on 4 vCPUs, summing to 5.7 min.", "r²SCAN relaxation in a fixed cell for the elastic constants, 2 runs (12 atoms, 360 k-points): 4 s (4 steps) and 4 s (5 steps) on one H100 GPU.", "r²SCAN relaxation in a fixed cell for the elastic constants, 2 runs (12 atoms, 360 k-points): 16 s (1 step) and 32 s (5 steps) on 16 vCPUs.", "r²SCAN single point for the elastic constants (12 atoms, 360 k-points): 35 s on 4 vCPUs (Intel Xeon Platinum 8488C).", "Together these used 38 vCPU-minutes and 8 s of an H100."]}}